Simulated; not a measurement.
{"formula": "Fe5Si2B", "space_group": "I4/mcm", "property": "lattice thermal conductivity", "of": {"temperature_K": 300}, "method": {"name": "harmonic phonons by finite displacements in r²SCAN", "program": "Our DFT code for the forces and phonopy 4.13 for the interpolation, with our own scripts for the force constants and sums", "known_error": "In our tests of r²SCAN, 11 of 136 crystals with a measured structure had an imaginary mode, and in 7 crystals whose lowest mode was at 20i to 73i cm⁻¹, VASP's lay within 9 cm⁻¹ of it."}, "notes": ["Its magnetic state has less symmetry than its space group, as has any distortion that comes with it, which can split modes, and where it makes two kinds of one named point, the softer is listed.", "The electrons are smeared by 0.15 eV, which weakens any anomaly that comes from the Fermi surface.", "The k-points can move a metal's low modes far: in our tests a denser mesh raised one by half in one metal, and made a large imaginary one real in another.", "Wavevectors q are in the reciprocal axes of the conventional cell. After ≡ comes the shortest equivalent one.", "The remaining notes are on the crystal's structure and ground state.", "r²SCAN puts the magnetic metals Cr, Fe and Co too low in energy beside many of their compounds, so one that has been made can seem unstable, most of all where that element is among its competing phases.", "r²SCAN can give a metal moments that are too large, or that the real one lacks, and can choose the wrong order."], "caution": "Some of these results are doubtful; see the notes after them.", "structure": {"cell": {"a": 8.72, "c": 4.414}, "sites": [["Fe", "4b", 0, 0.5, 0.25], ["Fe", "16k", 0.0692, 0.2092, 0], ["Si", "8h", 0.1692, 0.6692, 0], ["B", "4a", 0, 0, 0.25]], "relaxed_in": "r²SCAN", "starting_structure": "a calculated one from the Materials Project"}, "values": {"conductivity_W_per_m_K": null}, "ground_state": {"method": "r²SCAN", "program": "our DFT code", "energy_above_hull_meV_per_atom": 46, "magnetic_order": "antiferromagnetic"}, "notes_on_the_results": {"notes": ["No conductivity was calculated, since the Boltzmann equation needs every phonon to be real.", "The imaginary modes weren't calculated again with more k-points, although too few can make one where the bands are steep.", "There are imaginary modes at 4 of the 5 wavevectors that were calculated. The lowest calculated mode is 134i cm⁻¹ at the zone-boundary point q = (0, 0, 1) ≡ (1, 0, 0). It has 88% of its kinetic energy on B and 11% on Fe, and moves the atoms mostly along c. B moves furthest. So in r²SCAN the crystal would distort at 0 K, but that functional can invent such a mode in a magnetic metal. In our test it gave a stable ferromagnet (hcp Co) a mode of about 250i cm⁻¹ in two codes, where PBEsol has a real one at 266 cm⁻¹."]}, "run_times": {"this_property": ["Our DFT code, r²SCAN single point, 65 runs (spin-polarised): from 44 s (32 atoms, 180 k-points) to 8.0 min (64 atoms, 90 k-points) on 16 vCPUs, summing to 4.6 h.", "phonopy, phonon spectrum and thermal properties from given force constants (16 atoms): 2 s on 4 vCPUs (AMD EPYC).", "phonopy, phonon density of states from given force constants (16 atoms): 1 s on 4 vCPUs (AMD EPYC).", "Together these used 74 vCPU-hours."]}}